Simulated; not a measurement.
{"formula": "Na2NiVS4", "space_group": "P-1", "property": "effective masses", "method": {"name": "r²SCAN without spin–orbit coupling or phonons, as the bare bands' conductivity masses, averaged over each edge's carriers at 300 K", "program": "The DFT code and BoltzTraP2 26.3.1"}, "notes": ["A carrier's mass is the harmonic mean over directions.", "The distance to the next band is the least at one k-point, among the states within 0.1 eV of the edge.", "The moments are held in their order, which a real crystal may have lost at 300 K. Another order, even of nearly the same energy, can halve or double a heavy mass.", "Values are capped at 50 mₑ. A heavier mass is only rough, and the interpolation's noise can make it far too light.", "Coordinates of k are in the reciprocal axes of the conventional cell.", "The remaining notes are on the crystal's structure and ground state.", "r²SCAN's large moments can open a gap in a chalcogenide or pnictide of Fe, Co or Ni that is really a metal, as FeSe is, though a real gap may also be over twice as wide.", "r²SCAN can choose the wrong magnetic order, or give one to a crystal that really has none."], "caution": "Some of these results are doubtful; see the notes after them.", "structure": {"cell": {"a": 5.368, "b": 6.265, "c": 10.799, "alpha": 89.83, "beta": 82.6, "gamma": 72.83}, "sites": [["Na", "2i", 0.0231, 0.2544, 0.1321], ["Na", "2i", 0.3912, 0.8062, 0.5988], ["Ni", "2i", 0.0507, 0.7233, 0.26], ["V", "2i", 0.4592, 0.27, 0.745], ["S", "2i", 0.1946, 0.9852, 0.345], ["S", "2i", 0.2099, 0.4137, 0.6051], ["S", "2i", 0.2207, 0.1282, 0.8802], ["S", "2i", 0.4174, 0.4717, 0.1726]], "relaxed_in": "r²SCAN", "starting_structure": "a calculated one, made by putting other elements into a structure from the Materials Project or the Crystallography Open Database and relaxing it with the learned potential PET-OMat"}, "values": {"electron_mass_mₑ": 16, "electron_masses_by_direction_mₑ": {"at 16° from [110]": 8.1, "at 7° from [1−10]": 20, "at 2° from the normal to the ab plane": "over 50"}, "electron_density_of_states_mass_mₑ": 14, "effective_density_of_conduction_states_at_300_K_per_cm3": 1.4e+21, "conduction_bottom_at": "near k = (−0.2, 0.39, 0.07)", "distance_to_the_next_conduction_band_of_its_spin_eV": 0.47, "hole_mass_mₑ": 2.4, "hole_masses_by_direction_mₑ": {"at 3° from a": 1.4, "at 4° from the normal to the ac plane": 1.9, "normal to the ab plane": "over 50"}, "hole_density_of_states_mass_mₑ": 3.1, "effective_density_of_valence_states_at_300_K_per_cm3": 1.4e+20, "valence_top_at": "zone-boundary point k = (0.5, 0.5, 0)", "distance_to_the_next_valence_band_of_its_spin_eV": 0.3}, "ground_state": {"method": "r²SCAN", "program": "dft", "energy_above_hull_meV_per_atom": 27, "magnetic_order": "antiferromagnetic"}, "notes_on_the_results": {"notes": ["Electrons, whose edge lies at a point near k = (−0.2, 0.39, 0.07): 8.08 mₑ at 16° from [110], 19.7 at 7° from [1−10] and 96 at 2° from the normal to the ab plane, with a harmonic mean of 16.2. Their density-of-states mass, with all bands and valleys, is 14.3 mₑ. At the edge's own wavevector, the next band of its spin lies 0.74 eV higher. Among the states within 0.1 eV of the edge, that vertical distance falls to about 0.47 eV.", "Holes, whose edge lies at the zone-boundary point k = (0.5, 0.5, 0): 1.41 mₑ at 3° from a, 1.88 at 4° from the normal to the ac plane and 230 normal to the ab plane, with a harmonic mean of 2.40. Their density-of-states mass, with all bands and valleys, is 3.10 mₑ. At the edge's own wavevector, the next band of its spin lies 0.34 eV lower. Among the states within 0.1 eV of the edge, that vertical distance falls to about 0.30 eV.", "HSE06 puts the conduction bottom at Γ, so the electrons' masses may differ from these.", "The gap of these bands, 0.42 eV, is well under HSE06's, 1.85, but HSE06 can overstate the gaps of such compounds, so either may be the nearer.", "The real crystal may be a metal, without these band edges.", "The remaining notes are on the crystal's structure and ground state.", "The crystal's relaxation began in space group Fddd with 16 atoms in the primitive cell, and didn't keep that symmetry."], "on_the_method": {"known_error": "We have no test on magnets or on bands as narrow as its electrons', whose masses depend strongly on the functional, and whose real carriers often hop as small polarons."}}, "run_times": {"this_property": ["r²SCAN single point with band energies, 6 runs (16 atoms, 120 k-points, spin-polarised): from 50 s (bands at 1 k-point) to 2.7 min (bands at 168 k-points) on 16 vCPUs (Intel Xeon), summing to 11 min.", "BoltzTraP2, band interpolation and Boltzmann transport (16 atoms, 8 bands, 508 irreducible k-points): 5 s on 4 vCPUs (Intel Xeon).", "Together these used 3.0 vCPU-hours."]}}